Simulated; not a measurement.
{"material": "amorphous Al₆₃Hf₃₀Nb₇ oxide", "family": "amorphous high-κ oxides", "design": {"base": "Al", "second": "Nb", "second_percent": 7, "third": "Hf", "third_percent": 30, "fourth": null, "fourth_percent": 0, "nitrogen": 0}, "nominal_atomic_percent": {"Al": 23.16, "Hf": 11.03, "Nb": 2.57, "O": 63.24}, "method": "The learned potential PET-MAD-S 1.6 cooled 6 melts of about 101 atoms (starting temperature 3700 to 4500 K) at 80 to 98 K/ps, with its pressure corrected to DFT's, to 45% of their starting temperature, and then to 300 K in a few ps. r²SCAN+rVV10 then relaxed each glass's atoms and volume at 0 K. Springs kept the hot anions from pairing. So fast a quench leaves more disorder than a real glass has, and the composition may really crystallise or unmix. VASP then calculated the cells in r²SCAN+rVV10 at one k-point, without spin. A cell counts as relaxed if no force is over 0.15 eV/Å. A learned potential proposes how the ions follow a strain or a field, and directions in which it slides are pinned. That can leave one cell's modulus a fifth too high. The moduli are Voigt's averages, an upper bound. Neighbours are counted within 1.32 times the cation's usual distance to its three nearest anions, and their means are over the cations. The mean bond length averages each kind of bond's median. The formation energy is from the elements' crystals and molecules, whose runs had their own cutoff and k-meshes, with no correction. The electrons' responses are plain r²SCAN's. The spectrum is of independent electrons on a finer mesh, with the empty bands raised by HSE06's shift. Tauc's line is fitted where α is 30,000 to 200,000 per cm, and no gap is given where it ends well below the cells' lowest transitions. The index is at 633 nm, from ε∞ in a finite field, with that spectrum's dispersion.", "check_against_measurements": {"summary": "Against measurements on dense films and bulk glasses of oxides and oxynitrides, this method's mean error, and its root-mean-square error in a change, were: density 1% low and 5% (45 cases); Young's modulus 18% low and 21% (29 cases); index 1% high and 3% (34 cases); dielectric constant κ 3% low and 37% (76 cases); Tauc gap 13% low and 23% (31 cases, and 1 with no value). Over amorphous materials of all sorts, they were 1% high and 2% for 50 bond lengths, and 1% high and 13% for 53 coordination numbers. No formation energy or thermal conductivity was compared.", "properties": {"density": {"bar": "met", "least_change_taken_as_resolved": "12%"}, "Young's modulus": {"bar": "missed, with an error in a change of 21% (23% among films), against a bar of 11% and 64% for predicting no change", "least_change_taken_as_resolved": "26%"}, "refractive index": {"bar": "missed, with an error in a change of 4.1% among films, against a bar of 3.5% and 19% for predicting no change", "least_change_taken_as_resolved": "7%"}, "dielectric constant κ": {"bar": "missed, with an error in a change of 37% (45% among films), against a bar of 15% and 90% for predicting no change", "least_change_taken_as_resolved": "57%"}, "Tauc gap": {"bar": "missed, with an error in a change of 23%, against a bar of 9% and 39% for predicting no change", "least_change_taken_as_resolved": "26%"}, "mean bond length": {"bar": "missed, with an error in a change of 2.7% among films, against a bar of 2% and 22% for predicting no change", "least_change_taken_as_resolved": "4%"}, "mean coordination number": {"bar": "missed, with an error in a change of 13% (15% among films), against a bar of 10% and 69% for predicting no change", "least_change_taken_as_resolved": "17%"}}}, "density_g_per_cm3": {"mean": 5.635, "standard_error": 0.051, "cells": 6}, "youngs_modulus_gpa": {"mean": 154.601, "standard_error": 5.997, "cells": 6}, "refractive_index": {"mean": 1.884, "standard_error": 0.011, "cells": 4}, "static_dielectric_constant": {"mean": 13.004, "standard_error": 0.557, "cells": 4}, "tauc_gap_ev": {"mean": 4.525, "standard_error": 0.199, "cells": 4}, "mean_coordination": {"mean": 5.345, "standard_error": 0.048, "cells": 6}, "mean_bond_length_angstrom": {"mean": 1.94, "standard_error": 0.003, "cells": 6}, "formation_energy_ev_per_atom": {"mean": -3.346, "standard_error": 0.006, "cells": 6}, "reuss_lower_bound_on_youngs_modulus_gpa": 129.659, "neighbours": {"Al": {"O": {"number": 4.714, "median_distance_angstrom": 1.816}}, "Hf": {"O": {"number": 6.507, "median_distance_angstrom": 2.113}}, "Nb": {"O": {"number": 6.0, "median_distance_angstrom": 2.007}}, "O": {"Al": {"number": 1.719, "median_distance_angstrom": 1.816}, "Hf": {"number": 1.135, "median_distance_angstrom": 2.113}, "Nb": {"number": 0.25, "median_distance_angstrom": 2.007}}}, "spectrum": {"note": "Near and below the gap it includes the defect states that so fast a quench leaves.", "photon_energy_ev": [3.5, 4.0, 4.5, 5.0, 5.5, 6.0, 6.5, 7.0, 7.5], "epsilon_2": [0.0, 0.0, 0.008, 0.117, 0.38, 0.655, 1.105, 1.537, 2.215]}, "notes_on_the_results": {"remarks": ["HSE06's highest filled and lowest empty levels at Γ, which may be a defect's, lie 4.40, 4.94, 4.39, 4.66 eV apart in the cells. It puts the six levels on each side of the gap 1.18 eV further apart, on average, than r²SCAN does.", "Tauc's line is fitted to the cells' mean r²SCAN spectrum of independent electrons, raised by that much, where α is 30,000 to 200,000 cm⁻¹. α first reaches 10,000 cm⁻¹ at 4.90 eV and 100,000 cm⁻¹ at 6.10 eV.", "The cells' own indices are 1.915, 1.872, 1.882, 1.866, and those cells' mean density is 5.589 g/cm³."]}, "run_times": ["melt and quench on the learned potential PET-MAD-S 1.6 (with VASP's single points, to correct its pressure), 6 runs (100 to 103 atoms): 3,138 to 7,266 s each on 4 vCPUs (AMD EPYC, Intel Xeon).", "r²SCAN+rVV10 relaxation in VASP, 6 runs (100 to 103 atoms): 379 to 894 s each on 16 vCPUs (AMD EPYC, Intel Xeon).", "r²SCAN response to a field in VASP, 4 runs (100 to 101 atoms): 979 to 3,984 s each on 16 vCPUs (AMD EPYC, Intel Xeon).", "r²SCAN+rVV10 force constants in VASP, 4 runs (100 to 101 atoms): 375 to 649 s each on 16 vCPUs (AMD EPYC, Intel Xeon).", "r²SCAN+rVV10 elastic constants in VASP, 6 runs (100 to 103 atoms): 726 to 1,683 s each on 16 vCPUs (AMD EPYC, Intel Xeon).", "HSE06 levels in VASP, 4 runs (100 to 101 atoms): 187 to 430 s each on 16 vCPUs (AMD EPYC, Intel Xeon).", "r²SCAN optical spectrum in VASP, 4 runs (100 to 101 atoms): 491 to 1,063 s each on 16 vCPUs (AMD EPYC)."]}